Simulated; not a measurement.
{"formula": "CsNaU2O7", "space_group": "P4/mmm", "property": "electric field gradients and quadrupole couplings", "method": {"name": "r²SCAN", "program": "dft", "known_error": "In our tests on 74 crystals, 83 quadrupole couplings of various elements lay typically 10% from the measured ones, and within 25% four times in five, though small ones can be far off."}, "notes": ["The gradients are for atoms at rest. Vzz is the tensor's principal value of largest size. A coupling is the size of eQVzz/h, for the isotope's tabulated quadrupole moment Q (Stone, IAEA, INDC(NDS)-0833, 2021). A site's number counts its element's sites in the structure's order. The gradients are calculated with harder PAW data than usual, which can change the gradients at elements other than U by about a tenth.", "Spin–orbit coupling is left out, which can move the gradients at and beside U. In our tests it moved some heavy elements' by next to nothing, and Bi's in Bi₂Se₃ by over half.", "The remaining notes are on the crystal's structure and ground state.", "Where empty 5f levels set the gap, that in r²SCAN can be far narrower than a hybrid functional's, and we haven't tested it against measurement.", "With spin–orbit coupling a gap in r²SCAN is usually too narrow, so it needn't be nearer the real one than the gap without."], "structure": {"cell": {"a": 4.237, "c": 10.924}, "sites": [["Cs", "1a", 0, 0, 0], ["Na", "1b", 0, 0, 0.5], ["U", "2h", 0.5, 0.5, 0.3085], ["O", "1d", 0.5, 0.5, 0.5], ["O", "2h", 0.5, 0.5, 0.1363], ["O", "4i", 0, 0.5, 0.325]], "relaxed_in": "r²SCAN", "starting_structure": "a calculated one from the Alexandria database"}, "values": {"sites": {"Cs": {"Vzz_1e21_V_per_m2": 3.51, "asymmetry": 0.0, "isotope": "133Cs", "quadrupole_coupling_size_MHz": 0.291, "highest_NQR_line_MHz": 0.062}, "Na": {"Vzz_1e21_V_per_m2": -0.177, "asymmetry": 0.0, "isotope": "23Na", "quadrupole_coupling_size_MHz": 0.444, "highest_NQR_line_MHz": 0.222}, "U": {"Vzz_1e21_V_per_m2": 30.1, "asymmetry": 0.0, "Vzz_axis": "along c (towards a neighbouring O)"}, "O1": {"Vzz_1e21_V_per_m2": 4.3, "asymmetry": 0.0, "isotope": "17O", "quadrupole_coupling_size_MHz": 2.66, "highest_NQR_line_MHz": 0.798}, "O2": {"Vzz_1e21_V_per_m2": 0.75, "asymmetry": 0.0, "isotope": "17O", "quadrupole_coupling_size_MHz": 0.464, "highest_NQR_line_MHz": 0.139}, "O3": {"Vzz_1e21_V_per_m2": 1.88, "asymmetry": 0.63, "isotope": "17O", "quadrupole_coupling_size_MHz": 1.16, "highest_NQR_line_MHz": 0.327}}}, "ground_state": {"method": "r²SCAN", "program": "dft", "energy_above_hull_meV_per_atom": 56, "magnetic_order": "none"}, "run_times": {"this_property": ["r²SCAN single point with electric field gradients (11 atoms, 196 k-points, 800 eV cutoff): 75 s on 4 vCPUs (Intel Xeon)."]}}